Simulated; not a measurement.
{"property": "capture of carriers at a defect's level", "host": "α-quartz SiO₂", "formula": "SiO2", "space_group": "P3_221", "defect": "Hf on a site of Si next to Zr on a site of Si", "symbol": "Hf_Si–Zr_Si", "level": "(+1/0)", "series": ["Capture at the levels of Hf_Si–Zr_Si in α-quartz SiO₂", "Capture at the (+1/0) level of Hf_Si in α-quartz SiO₂, alone and with a neighbouring defect", "Capture at the (+1/0) level of Zr_Si in α-quartz SiO₂, alone and with a neighbouring defect"], "method": "Every value is calculated by DFT, and not measured, in our plane-wave PAW DFT code. Each is under its method's name: the screened hybrid HSE06; DD-r²SCAN, which is r²SCAN with a share of 1/ε∞ = 0.417 of unscreened exact exchange; the middle-range hybrid HISS; or plain r²SCAN, whose gap is too narrow. The cell has 144 sites, on r²SCAN's lattice, with one mean-value k-point and smooth cutoffs centred on 510 eV (HSE06 and HISS) and 540 eV (DD-r²SCAN and r²SCAN). Each charge's start came from a search of many sites, shapes and spins in r²SCAN and HSE06, on an earlier build. HSE06 relaxed those starts. To find two states that a downhill path joins, one charge's structure is then given the other charge and relaxed. Each method relaxed both states at those spins, and followed each along the line through the minima, with closed shells kept unpolarised. Lower electronic states were searched for at both minima's structures, and not at the other points. The points take a looser SCF tolerance than the default, which moved a test's energy by under 0.2 meV. Where the carrier leaves its orbital on the defect, the difference of the two curves is extended as a straight line. Levels have Kumagai and Oba's correction (Phys. Rev. B 89, 195205), and count from that method's own band edges. The ions beyond the cell are added, as a second vibration that a point charge displaces, to the relaxation energies, Huang–Rhys factors, light, barriers and cross-sections. Cross-sections follow Alkauskas, Yan and Van de Walle (Phys. Rev. B 90, 075202), on each method's anharmonic curves. All take HSE06's electron–phonon coupling with the bands within 26 meV of the edge, uncorrected for the cell's charge, and a point charge's Sommerfeld factor at HSE06's harmonic mean mass. That analysis is by our own code. There is no spin–orbit coupling, dispersion term, vibrational entropy or narrowing of the gap by vibrations.", "lab_check": {"result": "This kind missed most of the marks that were set before it was compared with measurements. Only its levels passed. The figures are HSE06's, mostly for Si, Ge and GaN, and no gate oxide or silicon nitride was checked.", "levels": "Passed in HSE06 and DD-r²SCAN, and missed in the other two. 55 of 57 were found, and missed by 0.13 eV on average (10% of the gap), and by up to 0.67. DD-r²SCAN's missed by 0.13, HISS's by 0.18 and r²SCAN's by 0.28. Differences within a host missed by 0.14 eV, which is 90% of their mean size, though those over 0.2 eV had the right sign in 93% of pairs. The only three in oxides (Ga₂O₃ and ZnO) were all about 0.4 eV too shallow (34 to 71% of their depth). HSE06's gaps of GaN and AlN are 8% too narrow, and the other hybrids' 5 to 16% too wide. Oxides' gaps may be further off.", "relaxation_energies": "Missed. 20 were too large by 0.17 eV on average (53% of the measured mean), as an offset and not a factor, and the other hybrids' were larger still. In GaN about 0.07 eV of that comes from how the measured ones are defined. Changes within a host were good to 28%, and those over 0.1 eV had the right sign in 96% of pairs. Ten phonon energies were 37% too low, largely as they leave out the ions beyond the cell.", "light": "Missed. All 16 energies were too low, by 0.45 eV on average (17%; DD-r²SCAN's missed by 12% and HISS's by 11%) and by up to 1.3 in ZnO, though changes over 0.2 eV within a host all had the right sign. Ten widths in GaN were within 11% on average, but their order was unreliable.", "cross_sections": "Missed badly. 30 of 44 got a value. The 16 that release under three times their relaxation energy were off by a median factor of 10, and by up to 10⁵. The other 14 were off by a median factor of about 6,000, and by up to 10¹⁰ or more, nearly all too low, as were all 7 at attractive centres.", "barriers": "Missed. The cross-sections' own had a value for only 11, which missed by 0.02 eV on average, or as much as their size. Of the 16 classical barriers on the curves, 8 were under 0.1 eV, and the rest were 0.12 to 2.3 eV. So a high barrier or a small cross-section here doesn't show that the real capture is slow."}, "known_error": "A random sample, of 69 levels of 25 defects, was repeated in HSE06 in a cell about twice as large, at one k-point. In gaps over 2 eV the levels moved by 0.3% of the gap on average, the relaxation energies by 1.5% of their mean and the barriers by 5% of theirs. In narrower gaps those were 1.3%, 7% and 27%, the last mostly in a few cases. Cross-sections typically moved under twofold, but at worst by over 10⁵ (in Ge). By the later, fuller set of those repeats, about one in nine distances between the minima, and one in seven Huang–Rhys factors, moved by 10% or more. Searching 26 crossings in all coordinates changed their barriers by about 20% of their mean, and lowered 5 by over 0.1 eV. In a small cell, VASP's HSE06 repeated 172 sums of the two relaxation energies to 0.3% of their mean in the wider gaps, and to 0.5% in the narrower. In one more it ended in another electronic state, and was 55% higher. A barrier that rests on an extended curve is rough. Searching 61 defects again, with three times the random moves, found a lower state at 7 of their 183 stable charges (4%).", "definitions": "Q is the mass-weighted distance along the straight line from the higher charge's minimum (x = 0) to the lower's (x = 1). A charge's relaxation energy is its energy at the other's structure above its own minimum. Its phonon energy is from the cell's curvature along Q about that minimum, and its Huang–Rhys factor counts the phonons in its relaxation. A barrier on the curves is the least classical energy at which the two states meet, with the carrier at its band's edge. Tunnelling or a crossing off the line can make a real activation energy far lower, and a repulsive centre's field adds to it. Marcus's is (released − λ)²/4λ, for the mean relaxation energy λ, where the two are within twofold. A capture is inverted if it releases more than the final charge's relaxation energy. Light's energies are vertical ones, between the level and that band's edge. They're given where they lie in the gap and both charges keep the carrier on the defect, and don't show that it glows. A width is at half height, for a Gaussian. It takes one vibration along the line for all those in the cell, and so is narrower than they would give wherever soft and stiff ones both take part. A cross-section is for direct capture by many phonons alone, into one final structure, and is the coefficient over √(3kT/m), with the density-of-states mass. It leaves out capture through excited or hydrogen-like states, other vibrations, Auger capture and light, so a real one can be far larger. The carrier is taken to be in its band, though many oxides trap holes by themselves. A host's atom between the sites, with an empty site beside it, has sometimes just swung aside by about 1 Å, with its bonds whole. A small v is a vacancy.", "notes_with_values_in_HSE06_unless_they_name_another_method": ["Some of these results are doubtful; see the notes after them."], "band_gap_eV": {"HSE06": 7.82, "DD-r²SCAN": 10.58, "HISS": 8.97, "r²SCAN": 6.61}, "level_above_valence_band_eV": {"HSE06": 0.69, "DD-r²SCAN": 2.49, "HISS": 1.39, "r²SCAN": -0.06}, "distance_between_the_minima_u½Å": {"HSE06": 8.54, "DD-r²SCAN": 9.11, "HISS": 8.94, "r²SCAN": 8.48}, "longest_move_of_an_atom_Å": {"HSE06": 0.63, "DD-r²SCAN": 0.66, "HISS": 0.64, "r²SCAN": 0.59}, "part_of_each_relaxation_energy_from_ions_beyond_the_cell_eV": 0.33, "states": [{"charge": 1, "net_spin_μB": 1, "structure_in_HSE06": "One Hf lies 0.39 Å from a 4-fold site of Si, with 4 O at 1.90 to 2.08 Å. One Zr lies between the sites, with 6 O at 1.90 to 2.82 Å. A 4-fold site of Si is empty, 2.72 Å from the Hf and 1.13 Å from the Zr. Those two atoms are 3.79 Å apart.", "relaxation_is_a_rough_one_from_an_extended_curve_in": "HSE06, HISS and r²SCAN", "relaxation_energy_eV": {"HSE06": 1.72, "DD-r²SCAN": 2.24, "HISS": 2.13, "r²SCAN": 1.42}, "phonon_energy_meV": {"HSE06": 20, "DD-r²SCAN": 20, "HISS": 20, "r²SCAN": 18}, "Huang_Rhys_factor": {"HSE06": 72.0, "DD-r²SCAN": 97.0, "HISS": 93.0, "r²SCAN": 64.0}}, {"charge": 0, "net_spin_μB": 0, "structure_in_HSE06": "One Hf lies on a 4-fold site of Si, with 4 O at 1.91 to 1.93 Å. One Zr lies 0.48 Å from a 4-fold site of Si, with 4 O at 1.91 to 1.94 Å. Those two atoms are 3.48 Å apart.", "relaxation_energy_eV": {"HSE06": 2.16, "DD-r²SCAN": 2.42, "HISS": 2.34, "r²SCAN": 1.91}, "phonon_energy_meV": {"HSE06": 20, "DD-r²SCAN": 21, "HISS": 21, "r²SCAN": 18}, "Huang_Rhys_factor": {"HSE06": 95.0, "DD-r²SCAN": 100.0, "HISS": 100.0, "r²SCAN": 92.0}}], "electron_capture": {"reaction": "Hf_Si–Zr_Si(+1) + e⁻ → Hf_Si–Zr_Si(0)", "centre": "attractive", "energy_released_eV": {"HSE06": 7.14, "DD-r²SCAN": 8.09, "HISS": 7.59, "r²SCAN": 6.67}, "barrier_on_the_curves_eV": {"HSE06": "over 2.5", "DD-r²SCAN": "over 2.5", "HISS": "over 2.5", "r²SCAN": "over 2.5"}, "Marcus's_barrier_eV": {"HSE06": "over 2.5", "DD-r²SCAN": "over 2.5", "HISS": "over 2.5", "r²SCAN": "over 2.5"}, "emitted_light_eV": {"HSE06": 4.98, "DD-r²SCAN": 5.67, "HISS": 5.24, "r²SCAN": 4.76}, "its_width_at_0_K_eV": {"HSE06": 0.57, "DD-r²SCAN": 0.58, "HISS": 0.58, "r²SCAN": 0.57}, "absorbed_light_that_frees_the_carrier_eV": {"DD-r²SCAN": 10.33}, "doubts_on_the_cross_section": "In HSE06 the capture releases over three times its relaxation energy, where one vibration gives far too little, and other routes usually take over. An attractive centre often captures much faster through its hydrogen-like states.", "direct_multiphonon_cross_section_at_300_K_cm²": {"HSE06": "under 1e-24", "DD-r²SCAN": "under 1e-24", "HISS": "under 1e-24", "r²SCAN": "under 1e-24"}, "in_HSE06": {"coupling_eV_per_u½Å": 0.014, "coupling_taken_at": "Hf_Si–Zr_Si(+1)", "Sommerfeld_factor_at_300_K": 25.0}}, "hole_capture": {"reaction": "Hf_Si–Zr_Si(0) + h⁺ → Hf_Si–Zr_Si(+1)", "centre": "neutral", "energy_released_eV": {"HSE06": 0.69, "DD-r²SCAN": 2.49, "HISS": 1.39, "r²SCAN": -0.06}, "barrier_rests_on_an_extended_curve_in": "HSE06, DD-r²SCAN and r²SCAN", "barrier_on_the_curves_eV": {"DD-r²SCAN": 0.02}, "Marcus's_barrier_eV": {"HSE06": 0.2, "DD-r²SCAN": 0.0, "HISS": 0.08, "r²SCAN": 0.45}, "emitted_light_eV": {"DD-r²SCAN": 0.25}, "absorbed_light_that_frees_the_carrier_eV": {"HSE06": 2.84, "DD-r²SCAN": 4.91, "HISS": 3.73, "r²SCAN": 1.85}, "doubts_on_the_cross_section": "The coupling along the line is very weak, as it is where symmetry forbids it, so other vibrations, or a band just past the edge, may carry the capture.", "direct_multiphonon_cross_section_at_300_K_cm²": {"HSE06": 1.8e-19, "DD-r²SCAN": 1.4e-15, "HISS": 4.2e-17, "r²SCAN": 8.8e-24}, "its_range_among_the_hybrids_in_decades": 3.9, "in_HSE06": {"coupling_eV_per_u½Å": 0.0025, "coupling_taken_at": "Hf_Si–Zr_Si(+1)", "Sommerfeld_factor_at_300_K": 1.0, "coefficient_at_300_K_cm³_per_s": 1e-12, "cross_section_cm²": {"150 K": 4.1e-22, "450 K": 1.8e-18}, "its_activation_energy_near_300_K_eV": 0.17}}, "agreement_between_methods": {"the_level_lies": {"in the gap's lower half": "HSE06, DD-r²SCAN and HISS", "outside the gap": "r²SCAN"}, "the_lower_barrier_on_the_curves_is": {"the hole's": "HSE06, DD-r²SCAN, HISS and r²SCAN"}, "the_electron's_capture_is": {"inverted": "HSE06, DD-r²SCAN, HISS and r²SCAN"}, "the_hole's_capture_is": {"not inverted": "HSE06, HISS and r²SCAN", "inverted": "DD-r²SCAN"}, "range_of_λ_among_the_hybrids_as_percent_of_its_mean": 18}, "atoms_in_HSE06": {"orbital_that_takes_the_carrier": "By Löwdin's projections at x = 0.5 and one k-point, which can make like atoms differ, it has 69% on O1 (mostly p), 10% on O7 (mostly p) and 5% on O3 (mostly p), and 1% on the half of the atoms that is furthest from the defect.", "bonds_and_near_distances_that_change_most_Å_from_+1_to_0": ["O9–Zr1 2.821 → 3.642", "O8–Zr1 2.361 → 3.040", "O1–Zr1 2.185 → 1.908", "O1–Hf1 2.084 → 1.908", "O8–Si2 1.693 → 1.639", "O8–Si1 1.677 → 1.635"], "columns": "atom | place at x = 0, in Å from the defect's middle | move to x = 1, in Å | moments at x = 0 and 1, in μB | Bader charges likewise", "nearest_atoms": ["Hf1 | 0.43 1.68 1.29 | 0.07 0.17 0.20 | 0.03 0.00 | 2.74 2.71", "Zr1 | -0.15 -1.31 -0.96 | -0.14 0.49 0.37 | 0.00 0.00 | 2.71 2.68", "O1 | -0.80 0.21 0.47 | 0.22 0.21 0.36 | 0.83 0.00 | -0.76 -1.27", "O2 | 1.53 -0.35 -0.76 | 0.06 -0.25 -0.17 | 0.00 0.00 | -1.50 -1.51", "O3 | -0.79 -2.31 0.54 | -0.15 -0.09 -0.21 | 0.04 0.00 | -1.45 -1.51", "O4 | 1.57 2.57 0.05 | 0.06 -0.03 0.03 | 0.01 0.00 | -1.48 -1.51", "O5 | 1.62 1.14 2.68 | 0.08 0.07 0.18 | 0.01 0.00 | -1.48 -1.51", "O6 | -0.55 3.06 2.19 | -0.14 0.12 0.02 | 0.00 0.00 | -1.48 -1.51", "O7 | -1.34 -0.12 -1.92 | -0.04 0.11 -0.05 | 0.06 0.00 | -1.44 -1.50", "O8 | -0.89 -2.85 -2.59 | 0.00 -0.10 -0.08 | 0.00 0.00 | -1.66 -1.68", "O9 | 1.00 -3.86 -1.31 | 0.07 -0.23 -0.12 | 0.00 0.00 | -1.67 -1.68", "O10 | 2.16 -1.25 -3.07 | 0.19 0.12 -0.27 | 0.00 0.00 | -1.68 -1.68", "Si1 | -0.37 -4.35 -2.06 | 0.00 -0.04 -0.03 | 0.00 0.00 | 3.34 3.35", "Si2 | -1.80 -2.38 -3.94 | 0.02 -0.06 -0.01 | 0.00 0.00 | 3.34 3.35"]}, "curves_in_HSE06": {"columns": "x | Q in u½Å | the cell's energy in eV above its own minimum, of Hf_Si–Zr_Si(+1) | of Hf_Si–Zr_Si(0). Brackets mark a point that the curve leaves out, as one charge's electrons are changing their state there or before it, and a dash one that wasn't obtained.", "points": ["-0.70 | -5.95 | 2.630 | 6.844", "-0.54 | -4.57 | 1.426 | 5.100", "-0.37 | -3.17 | 0.628 | 3.751", "-0.23 | -1.92 | 0.210 | 2.829", "0.00 | 0.00 | 0.000 | 1.823", "0.17 | 1.42 | 0.083 | 1.308", "0.33 | 2.85 | 0.280 | 0.911", "0.50 | 4.27 | 0.521 | 0.579", "0.67 | 5.69 | 0.754 | 0.296", "0.83 | 7.12 | (0.910) | 0.085", "1.00 | 8.54 | (0.944) | 0.000", "1.22 | 10.43 | (1.141) | 0.194", "1.38 | 11.80 | (1.549) | 0.622", "1.56 | 13.32 | (2.295) | 1.409", "1.75 | 14.91 | – | 2.596"]}, "host_crystal": {"primitive_cell_Å": ["4.9192 0.0000 0.0000", "-2.4596 4.2602 0.0000", "0.0000 0.0000 5.4160"], "supercell_matrix": [[-2, 1, 0], [-2, -3, 0], [2, 1, 2]], "nearest_image_Å": 13, "means_over_directions_in_r²SCAN": {"optical_permittivity": 2.4, "static_permittivity": 4.5, "mean_longitudinal_optical_phonon_meV": 124}, "masses_of_one_band_and_valley_in_HSE06": {"electron": {"density_of_states": 0.49, "harmonic_mean": 0.49}, "hole": {"density_of_states": 4.2, "harmonic_mean": 3.0}}}, "notes_on_the_results": {"notes_with_values_in_HSE06_unless_they_name_another_method": ["In Hf_Si–Zr_Si(+1), Zr has left its site.", "In the search for starts this pair at 0 lay above its separated parts at every Fermi level, so there it isn't bound, and would last only while they can't move.", "In HSE06, DD-r²SCAN and HISS an atom moves by over 0.6 Å, so one straight vibration describes the change only roughly.", "In r²SCAN the level lies outside the gap, so one of the two charges would give up its carrier to a band.", "A level that involves a strongly relaxed state can depend on the cell. "]}, "run_times": ["HSE06 relaxation and search for lower electronic states in our DFT code, 3 runs (144 atoms): 22 to 28 s each on one H100.", "HSE06 in our DFT code: both charges' relaxations, the points of both curves, and the searches for lower electronic states (144 atoms): 168 s on one H100.", "HSE06 relaxation of the perfect supercell, and band edges in the primitive cell, in our DFT code (144 atoms): 15 s on one H200.", "HSE06 electron–phonon couplings with the band edges in our DFT code (144 atoms): 87 s on one H100.", "DD-r²SCAN in our DFT code: both charges' relaxations, the points of both curves, and the searches for lower electronic states (144 atoms): 313 s on one H100.", "DD-r²SCAN relaxation of the perfect supercell, and band edges in the primitive cell, in our DFT code (144 atoms): 14 s on one H200.", "HISS in our DFT code: both charges' relaxations, the points of both curves, and the searches for lower electronic states (144 atoms): 230 s on one H100.", "HISS relaxation of the perfect supercell, and band edges in the primitive cell, in our DFT code (144 atoms): 24 s on one H200.", "r²SCAN in our DFT code: both charges' relaxations, the points of both curves, and the searches for lower electronic states (144 atoms): 693 s on 32 vCPUs (AMD EPYC 9755).", "r²SCAN relaxation of the perfect supercell, and band edges in the primitive cell, in our DFT code (144 atoms): 10 s on 32 vCPUs (AMD EPYC)."]}